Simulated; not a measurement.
{"formula": "C28H26CuN4O10", "space_group": "P-1", "property": "electric field gradients and quadrupole couplings", "method": {"name": "r²SCAN+rVV10", "program": "dft", "known_error": "In our tests on 74 crystals, none a known magnet or with a U, 83 quadrupole couplings lay typically 10% from the measured ones, but small ones can be far off, and in four salts with nearly degenerate d orbitals Fe's Mössbauer splittings were mostly 1.6 to 3 times too large."}, "notes": ["The gradients are for atoms at rest. Vzz is the tensor's principal value of largest size. A coupling is the size of eQVzz/h, for the isotope's tabulated quadrupole moment Q (Stone, IAEA, INDC(NDS)-0833, 2021). A site's number counts its element's sites in the structure's order.", "The gradients are those of the magnetic state, whose order, uneven filling of the orbitals or slight distortion can give a site a gradient or an asymmetry that the structure's symmetry forbids. Where it makes a site's atoms differ, the largest is given. An NQR line leaves out the hyperfine field of that order, which would split it.", "Our tests had no ²H, and no ¹⁴N in a molecule. Where water or a CH₃, NH₃ or NH₄ group turns, a measured coupling is an average, and can be far smaller.", "The remaining notes are on the crystal's structure and ground state.", "r²SCAN binds monovalent Cu in oxides too weakly against divalent Cu and the metal, by about 0.1 eV for each Cu atom in our test against measurement. So it makes Cu₂O unstable against CuO and Cu, though the real one is stable.", "Without a U, the gap in r²SCAN+rVV10 of a compound with moments on an open d shell can be several times too narrow.", "r²SCAN+rVV10 can choose the wrong magnetic order, or give one to a crystal that really has none."], "caution": "Some of these results are doubtful; see the notes after them.", "values": {"sites": {"N1": {"Vzz_1e21_V_per_m2": -6.05, "asymmetry": 0.18, "isotope": "14N", "quadrupole_coupling_size_MHz": 2.99, "highest_NQR_line_MHz": 2.37}, "N2": {"Vzz_1e21_V_per_m2": -5.77, "asymmetry": 0.36, "isotope": "14N", "quadrupole_coupling_size_MHz": 2.85, "highest_NQR_line_MHz": 2.4}, "H1": {"Vzz_1e21_V_per_m2": 2.88, "asymmetry": 0.04, "isotope": "2H", "quadrupole_coupling_size_MHz": 0.199, "highest_NQR_line_MHz": 0.151}, "H2": {"Vzz_1e21_V_per_m2": 2.82, "asymmetry": 0.06, "isotope": "2H", "quadrupole_coupling_size_MHz": 0.195, "highest_NQR_line_MHz": 0.149}, "H3": {"Vzz_1e21_V_per_m2": 2.9, "asymmetry": 0.04, "isotope": "2H", "quadrupole_coupling_size_MHz": 0.201, "highest_NQR_line_MHz": 0.153}, "H4": {"Vzz_1e21_V_per_m2": 2.87, "asymmetry": 0.05, "isotope": "2H", "quadrupole_coupling_size_MHz": 0.198, "highest_NQR_line_MHz": 0.151}, "H5": {"Vzz_1e21_V_per_m2": 2.75, "asymmetry": 0.05, "isotope": "2H", "quadrupole_coupling_size_MHz": 0.19, "highest_NQR_line_MHz": 0.145}, "H6": {"Vzz_1e21_V_per_m2": 2.82, "asymmetry": 0.05, "isotope": "2H", "quadrupole_coupling_size_MHz": 0.195, "highest_NQR_line_MHz": 0.149}, "H7": {"Vzz_1e21_V_per_m2": 3.35, "asymmetry": 0.17, "isotope": "2H", "quadrupole_coupling_size_MHz": 0.231, "highest_NQR_line_MHz": 0.183}, "H8": {"Vzz_1e21_V_per_m2": 3.34, "asymmetry": 0.13, "isotope": "2H", "quadrupole_coupling_size_MHz": 0.231, "highest_NQR_line_MHz": 0.181}, "H9": {"Vzz_1e21_V_per_m2": 2.42, "asymmetry": 0.04, "isotope": "2H", "quadrupole_coupling_size_MHz": 0.167, "highest_NQR_line_MHz": 0.127}, "H10": {"Vzz_1e21_V_per_m2": 3.91, "asymmetry": 0.1, "isotope": "2H", "quadrupole_coupling_size_MHz": 0.27, "highest_NQR_line_MHz": 0.21}, "H11": {"Vzz_1e21_V_per_m2": 2.84, "asymmetry": 0.03, "isotope": "2H", "quadrupole_coupling_size_MHz": 0.196, "highest_NQR_line_MHz": 0.149}, "H12": {"Vzz_1e21_V_per_m2": 2.88, "asymmetry": 0.2, "isotope": "2H", "quadrupole_coupling_size_MHz": 0.199, "highest_NQR_line_MHz": 0.159}, "H13": {"Vzz_1e21_V_per_m2": 2.77, "asymmetry": 0.06, "isotope": "2H", "quadrupole_coupling_size_MHz": 0.191, "highest_NQR_line_MHz": 0.146}, "Cu": {"Vzz_1e21_V_per_m2": -14.4, "asymmetry": 0.12, "Vzz_axis": "at 89° to its shortest bond (to N)", "isotope": "63Cu", "quadrupole_coupling_size_MHz": 76.5, "highest_NQR_line_MHz": 38.3}, "C1": {"Vzz_1e21_V_per_m2": 3.92, "asymmetry": 0.05}, "C2": {"Vzz_1e21_V_per_m2": 3.63, "asymmetry": 0.34}, "C3": {"Vzz_1e21_V_per_m2": 3.17, "asymmetry": 0.12}, "C4": {"Vzz_1e21_V_per_m2": 3.54, "asymmetry": 0.86}, "C5": {"Vzz_1e21_V_per_m2": 3.08, "asymmetry": 0.04}, "C6": {"Vzz_1e21_V_per_m2": 3.5, "asymmetry": 0.82}, "C7": {"Vzz_1e21_V_per_m2": 2.41, "asymmetry": 0.39}, "C8": {"Vzz_1e21_V_per_m2": 2.88, "asymmetry": 0.38}, "C9": {"Vzz_1e21_V_per_m2": 3.37, "asymmetry": 0.08}, "C10": {"Vzz_1e21_V_per_m2": 3.54, "asymmetry": 0.23}, "C11": {"Vzz_1e21_V_per_m2": 3.46, "asymmetry": 0.11}, "C12": {"Vzz_1e21_V_per_m2": 2.72, "asymmetry": 0.3}, "C13": {"Vzz_1e21_V_per_m2": 3.6, "asymmetry": 0.05}, "C14": {"Vzz_1e21_V_per_m2": 5.04, "asymmetry": 0.12}, "O1": {"Vzz_1e21_V_per_m2": -10.7, "asymmetry": 0.9, "isotope": "17O", "quadrupole_coupling_size_MHz": 6.64, "highest_NQR_line_MHz": 1.78}, "O2": {"Vzz_1e21_V_per_m2": -12.9, "asymmetry": 0.48, "isotope": "17O", "quadrupole_coupling_size_MHz": 7.97, "highest_NQR_line_MHz": 2.29}, "O3": {"Vzz_1e21_V_per_m2": -13.2, "asymmetry": 0.9, "isotope": "17O", "quadrupole_coupling_size_MHz": 8.18, "highest_NQR_line_MHz": 2.2}, "O4": {"Vzz_1e21_V_per_m2": -13.7, "asymmetry": 0.54, "isotope": "17O", "quadrupole_coupling_size_MHz": 8.51, "highest_NQR_line_MHz": 2.43}, "O5": {"Vzz_1e21_V_per_m2": -18.1, "asymmetry": 0.39, "isotope": "17O", "quadrupole_coupling_size_MHz": 11.2, "highest_NQR_line_MHz": 3.27}}}, "structure": {"cell": {"a": 7.778, "b": 9.39, "c": 9.803, "alpha": 75.39, "beta": 74.12, "gamma": 86.97}, "sites": [["N", "2i", -0.0002, 0.9147, 0.2057], ["N", "2i", 0.3223, 0.8651, 0.5682], ["H", "2i", -0.0154, 0.5153, 0.1848], ["H", "2i", 0.004, 0.7496, 0.6059], ["H", "2i", 0.1901, 0.6453, 0.2715], ["H", "2i", 0.2573, 0.2905, 0.4808], ["H", "2i", 0.2521, 0.18, 0.74], ["H", "2i", 0.2521, 0.9994, 0.169], ["H", "2i", 0.225, 0.803, 0.6493], ["H", "2i", 0.2465, 0.8365, 0.9013], ["H", "2i", 0.3334, 0.4759, 0.7424], ["H", "2i", 0.3936, 0.9586, 0.847], ["H", "2i", 0.4038, 0.2198, 0.0602], ["H", "2i", 0.4228, 0.9044, 0.5988], ["H", "2i", 0.3941, 0.6523, 0.85], ["Cu", "1a", 0, 0, 0], ["C", "2i", 0.0047, 0.7965, 0.4929], ["C", "2i", 0.0509, 0.2688, 0.0855], ["C", "2i", 0.121, 0.4797, 0.1776], ["C", "2i", 0.1401, 0.1653, 0.699], ["C", "2i", 0.1416, 0.2269, 0.5545], ["C", "2i", 0.1415, 0.9365, 0.2505], ["C", "2i", 0.1495, 0.8803, 0.3939], ["C", "2i", 0.1806, 0.3578, 0.1202], ["C", "2i", 0.2338, 0.5514, 0.2264], ["C", "2i", 0.3113, 0.9186, 0.432], ["C", "2i", 0.3562, 0.3115, 0.108], ["C", "2i", 0.4079, 0.5007, 0.2196], ["C", "2i", 0.4689, 0.3822, 0.1587], ["C", "2i", 0.4702, 0.4303, 0.724], ["O", "2i", 0.1164, 0.1866, -0.0001], ["O", "2i", 0.112, 0.723, 0.8518], ["O", "2i", 0.2995, 0.9114, 0.9322], ["O", "2i", 0.4278, 0.0026, 0.3374], ["O", "2i", 0.4895, 0.6675, 0.3392]], "relaxed_in": "r²SCAN+rVV10", "starting_structure": "a measured one from the Crystallography Open Database"}, "ground_state": {"method": "r²SCAN+rVV10", "program": "dft", "energy_above_hull_meV_per_atom": 201, "magnetic_order": "ferromagnetic", "kind_of_order_is_decided_in_this_method": false}, "notes_on_the_results": {"notes": ["By Löwdin's projections, Cu's d orbitals hold 9.30 electrons, and dxy + dx²−y² − (dxz + dyz)/2 − dz² is −0.60, with z along the axis of Vzz. These counts move charge from anions to cations, so they compare only between sites with like neighbours, and to about 0.03 electron. A positive imbalance makes Vzz more positive, but uneven p orbitals, which aren't counted, often outweigh it.", "Where the asymmetry is near 1, Vzz's sign and axis say little.", "The remaining notes are on the crystal's structure and ground state.", "The magnetic order is undecided, since the lowest states are too close to rank with confidence. The spins lie 7.8 Å or more apart and hardly couple, so they would be paramagnetic at all but the lowest temperatures."]}, "run_times": {"this_property": ["r²SCAN+rVV10 single point with electric field gradients (69 atoms, 72 k-points, spin-polarised): 2.5 min on 16 vCPUs (Intel Xeon).", "r²SCAN+rVV10 single point (69 atoms, 72 k-points, spin-polarised): 5.2 min on 16 vCPUs (Intel Xeon).", "Together these used 2.0 vCPU-hours."]}}